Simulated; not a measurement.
{"formula": "ScCoNi", "space_group": "Imma", "property": "orbital make-up of the electronic states", "method": {"name": "r²SCAN, with Löwdin's projections of the states", "program": "our DFT code", "known_error": "In our tests on 61 crystals, our DFT code and VASP agreed within 0.05 eV on a centre and 1 point on a share nine times in ten, but another choice of orbitals often changes a share by 10 to 60% of itself, and typically moves a centre by 0.1 eV, or by 0.3 for an early metal's d and 0.7 for a metal's p."}, "notes": ["Our DFT code projects the states on free atoms' orbitals, made orthogonal by Löwdin's method, and our own script averages over energy, so counts and shares are approximate.", "A shell's centre is the mean energy of the middle 80% of its filled states, over all its element's atoms, and its marks are the means around their 10% and 90% points. Its count includes its share of the bonds, so a formally empty shell has one too.", "Energies are from the Fermi level, and states are counted down to −12 eV, or −17 for Sc 3d. A shell may have gaps between its marks, so its centre is a mean and needn't be a level. Weight in a distant band can pull a mark far out, and the centre too.", "Densities of states are of both spins, and are converged to about 5%, except beside narrow peaks and in dips. Those at the Fermi level are averaged over about 0.1 eV, so beside a steep edge they take in its tail.", "The rest of the states lies in shells that aren't named, such as most elements' outer s, or in no orbital, as between the atoms. Most metals' empty p shells aren't projected on, so their neighbours' counts and shares take in part of that weight.", "The d shell of Sc is wide enough to take in part of the neighbours' states, so its weight in the filled states and at the Fermi level can be too high.", "The remaining notes are on the crystal's structure and ground state.", "r²SCAN puts the magnetic metals Cr, Fe and Co too low in energy beside many of their compounds, so one that has been made can seem unstable, most of all where that element is among its competing phases.", "r²SCAN can give a metal moments that are too large, or that the real one lacks, and can choose the wrong order."], "values": {"filled_shells": {"Sc 3d": {"electrons_per_atom": 2.0, "centre_eV": -2.31, "lower_mark_eV": -4.4, "upper_mark_eV": -0.5}, "Co 3d": {"electrons_per_atom": 7.8, "centre_eV": -2.32, "lower_mark_eV": -4.0, "upper_mark_eV": -0.6}, "Ni 3d": {"electrons_per_atom": 8.8, "centre_eV": -2.26, "lower_mark_eV": -3.6, "upper_mark_eV": -0.9}}, "states_at_the_fermi_level_per_eV_per_atom": 0.72, "mean_states_per_eV_per_atom_in_ranges_from_the_fermi_level": {"−1.5 to 0 eV": 1.13, "−0.3 to 0 eV": 0.83, "0 to 0.3 eV": 0.76, "0 to 1.5 eV": 1.03}, "shares_at_the_fermi_level_percent": {"Co 3d": 37, "Ni 3d": 27, "Sc 3d": 19, "the rest": 17}, "states_at_the_fermi_level_per_eV_per_atom_of_its_element": {"Sc 3d": 0.41, "Co 3d": 0.8, "Ni 3d": 0.59}}, "structure": {"cell": {"a": 4.716, "b": 4.872, "c": 7.058}, "sites": [["Sc", "4e", 0, 0.25, 0.6223], ["Co", "4c", 0.25, 0.25, 0.25], ["Ni", "4a", 0, 0, 0]], "relaxed_in": "r²SCAN", "starting_structure": "a calculated one from the Alexandria database"}, "ground_state": {"method": "r²SCAN", "program": "our DFT code", "energy_above_hull_meV_per_atom": 35, "magnetic_order": "ferromagnetic"}, "notes_on_the_results": {"notes": ["Within 1.5 eV of the Fermi level the density of states, per eV and atom and averaged over about 0.1 eV, is highest (2.07) at the lower end of that range. Within 1.5 eV of the Fermi level it is lowest (0.69) at +0.40 eV."]}, "run_times": {"this_property": ["Our DFT code, r²SCAN single point with density of states (6 atoms, 10×10×10 k-mesh, 19×19×19 k-mesh for the density of states, spin-polarised): 45 s on 16 vCPUs (Intel Xeon)."]}}